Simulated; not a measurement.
{"title": "Infrared bands before and after a step. First ligand exchange, on α-cristobalite SiO₂(101) with 4.9 single silanols per nm²: Hf(OiPr)₄ monomer binds at O–H and loses OiPr as iPrOH", "sort": "first ligand exchange", "process": "Steps of this sort occur in a precursor's half-cycle of atomic layer deposition. These molecules and this surface are one of many combinations that were calculated for comparison, and need not be a working process.", "equation": "O–H* + Hf(OiPr)₄ → O–Hf(OiPr)₃* + iPrOH", "notation": "A star marks what is bound to the surface. OiPr is isopropoxo. Hf(OiPr)₄ arrives as a monomer.", "surface": "α-cristobalite SiO₂(101) with 4.9 single silanols per nm²", "molecules": ["Hf(OiPr)₄, tetraisopropoxohafnium", "iPrOH, isopropanol"], "series": [{"series": "on several surfaces: Hf(OiPr)₄ monomer binds at X–H and loses OiPr as iPrOH", "what_changes": "the surface", "here": "α-cristobalite SiO₂(101) with 4.9 single silanols per nm²"}, {"series": "on α-cristobalite SiO₂(101) with 4.9 single silanols per nm²: M(OiPr)₄ binds at O–H and loses OiPr as iPrOH", "what_changes": "the central atom M", "here": "Hf (monomer)"}, {"series": "on α-cristobalite SiO₂(101) with 4.9 single silanols per nm²: HfL₄ binds at O–H and loses L as HL", "what_changes": "the ligand L", "here": "OiPr (monomer)"}], "method": {"structures": "The slab was cut from the bulk crystal, with two sheets of tetrahedra. Its lowest layers are held at the bulk's places, and their cut bonds are capped with H. Its top was annealed with the learned potential PET-MAD-S 1.6, and r²SCAN+rVV10 then chose among several forms. The cell has r²SCAN+rVV10's own lattice constants. A learned potential (or in a few steps a rule) proposed the step's product, and r²SCAN+rVV10 in our DFT code relaxed it and the surface before the step. Lower forms may exist. The periodic cell is 12.86 by 12.86 Å at 99°, with about 10 Å of vacuum along z. For this record each method relaxed all but the 40 held atoms again, in that same cell, by our quasi-Newton optimiser on VASP's forces, to 0.015 eV/Å unless a doubt says otherwise.", "dft": "Plane-wave PAW DFT in VASP 6.6.1, with a cutoff of 520 eV, the Γ point alone, Gaussian smearing of 0.01 eV, a dipole correction, and no spin unless a note says so. A value is r²SCAN+rVV10's unless it names another method.", "vibrations": "Each method's force constants are from central differences of its forces, at ±0.03 Å, or ±0.015 Å for an H on C, N, O, F or another H. Only the atoms whose positions are listed move: the added and the reacting groups, some other groups whose bond to H the step stretches, shortens or turns, and some of the atoms that hold them. The others are held in place, and atoms that a translation of the slab relates share their constants.", "bands": "A band gathers nearby modes with one assignment, and gives their summed intensity and their mean wavenumber, weighted by the intensities of r²SCAN+rVV10's modes. Another method's modes, and those with every moving H replaced by D, are matched by overlap, and left out where that is poor. Modes under 300 cm⁻¹ aren't given, nor the slab's own, nor most that are dark because like groups move out of phase. A band's coupling is the kinetic energy that the held neighbours would have as free masses, as a share of its own. It's stated from 4%, where the band is less sure, and the band is left out from 8%, or from 30% for a ligand's own motion. Some that are given still lie among the slab's own phonons, and would mix with them.", "assignments": "Our code makes the assignments, by each bond's share of the potential energy and the bends' kinetic energies. Shares are rough for bends, and for bonds in a ring or a bridge, so a name with a share under half is unsure too. “On” lists a group's bonded neighbours, and a dash says nothing of a bond's order. Symmetric and antisymmetric compare a bridge's bonds to like atoms, and otherwise the like bonds of the atom that is named first. A skeletal bend changes the directions of the named atom's bonds to heavy atoms. Its share is scaled down above 1100 cm⁻¹, where such motion is mostly recoil. A group is called hydrogen-bonded if its H points towards a C, N, O or F within 2.2 Å, and weakly so within 2.6 Å. Those limits are 2.3 and 2.9 Å for a heavier chalcogen or halogen, and 1.8 and 2.05 Å for a hydride. A force constant is the Cartesian one between the bond's two atoms, along the bond, and not a valence one.", "intensities": "An intensity is the usual double-harmonic one, per mole of cells, for only the named directions of the field. The normal one is from the slope of the whole cell's dipole, so it includes the slab's screening, and is that for a field in the vacuum. That slope is found from the forces in fields of ±0.1 V/Å in PBEsol, and otherwise from the displacements. The in-plane one sums both directions, from PBEsol's Born charges by perturbation theory, with no dipole correction. These are rough on so few k-points, and what their sum misses zero by is taken off the slab's own heavy atoms. ", "anharmonicity": "“With anharmonicity” is an estimate for stretches of H, which takes each bond as a Morse oscillator whose exponent is from DFT's forces at ±0.06 Å, with one exponent for all of a carbon's H. It's rough for hydrogen-bonded groups."}, "known_errors": ["Against 27 measured bands of groups on oxides and nitrides, mostly as powders or films, r²SCAN+rVV10's wavenumbers (with anharmonicity for stretches of H, and otherwise harmonic) are a median 1.5% off, or 27 cm⁻¹, with 11 too high. 25 are within 6%, and the worst is 9% off. Of 24 differences of 20 cm⁻¹ or more between like bands, 19 have the right sign, and their median error is 60%. 2 more measured bands couldn't be matched with a calculated one. 1 hadn't finished, and couldn't turn the verdict. That missed our marks, which were a median of 2.5%, nine in ten within 6%, four signs in five, and differences to 50%.", "Intensities weren't checked on surfaces. In 21 measured bands of 8 small gases, r²SCAN+rVV10's are a median 18% off, and lie between 0.7 and 1.6 times the measured ones, which are themselves unsure by 10 to 20%.", "The former's intensities of over 10 km/mol changed by a median of under 1% (at most 87%).", "The former's intensities of over 10 km/mol changed by a median 3% (at most 25%).", "Wavenumbers are unscaled, and are for this one structure at rest, with its periodic images moving in phase. Overtones, Fermi resonances, line widths, temperature, other conformers and sites, and coupling to groups that are held are all left out."], "before_the_step": {"moving_atoms": "Si₆H₆O₆", "modes_given": "18 of 54", "bands": [{"assignment": "O–H stretch of weakly hydrogen-bonded OH on Si", "at": "O105 O106 O107", "modes": 3, "harmonic_per_cm": {"r²SCAN+rVV10": 3773, "rev-vdW-DF2": 3622, "PBEsol": 3588}, "with_anharmonicity_per_cm": 3582, "harmonic_with_D_per_cm": 2747, "bond_Å": {"r²SCAN+rVV10": 0.964, "rev-vdW-DF2": 0.976, "PBEsol": 0.979}, "force_constant_eV_per_Å2": 48.9, "hydrogen_bond": "2.55 Å from H to O"}, {"assignment": "O–H stretch of weakly hydrogen-bonded OH on Si", "at": "O97 O98 O99", "modes": 3, "harmonic_per_cm": {"r²SCAN+rVV10": 3696, "rev-vdW-DF2": 3538, "PBEsol": 3490}, "with_anharmonicity_per_cm": 3498, "harmonic_with_D_per_cm": 2692, "bond_Å": {"r²SCAN+rVV10": 0.968, "rev-vdW-DF2": 0.981, "PBEsol": 0.985}, "force_constant_eV_per_Å2": 47.1, "hydrogen_bond": "2.30 Å from H to O"}, {"assignment": "bend of OH on Si", "at": "O97 O98 O99", "share_percent": 60, "mixed_with": "Si–O stretch of OH on Si (21%); motion of the slab's own bonds (17%)", "modes": 3, "harmonic_per_cm": {"r²SCAN+rVV10": 982, "rev-vdW-DF2": 977, "PBEsol": 992}, "range_per_cm": [978, 983]}, {"assignment": "Si–O stretch of OH on Si", "at": "O97 O98 O99 O105 O106 O107", "share_percent": 54, "mixed_with": "bend of OH on Si (26%); motion of the slab's own bonds (19%)", "modes": 9, "harmonic_per_cm": {"r²SCAN+rVV10": 920, "rev-vdW-DF2": 900, "PBEsol": 911}, "range_per_cm": [889, 957], "by_field_per_cm": {"normal": 931, "in_plane": 912}, "harmonic_with_D_per_cm": 866, "bond_Å": {"r²SCAN+rVV10": 1.63, "rev-vdW-DF2": 1.645, "PBEsol": 1.641}, "force_constant_eV_per_Å2": 26.3}], "strongest_left_out_for_their_coupling": ["torsion of OH on Si"]}, "after_the_step": {"moving_atoms": "HfSi₆C₉H₂₆O₉", "modes_given": "93 of 153", "bands": [{"assignment": "O–H stretch of OH on Si", "at": "O107", "modes": 1, "harmonic_per_cm": {"r²SCAN+rVV10": 3812, "rev-vdW-DF2": 3672, "PBEsol": 3640}, "with_anharmonicity_per_cm": 3626, "harmonic_with_D_per_cm": 2776, "bond_Å": {"r²SCAN+rVV10": 0.962, "rev-vdW-DF2": 0.973, "PBEsol": 0.976}, "force_constant_eV_per_Å2": 49.7}, {"assignment": "O–H stretch of weakly hydrogen-bonded OH on Si", "at": "O99", "modes": 1, "harmonic_per_cm": {"r²SCAN+rVV10": 3744, "rev-vdW-DF2": 3605, "PBEsol": 3509}, "with_anharmonicity_per_cm": 3551, "harmonic_with_D_per_cm": 2727, "bond_Å": {"r²SCAN+rVV10": 0.966, "rev-vdW-DF2": 0.977, "PBEsol": 0.984}, "force_constant_eV_per_Å2": 48.2, "hydrogen_bond": "2.47 Å from H to O"}, {"assignment": "O–H stretch of OH on Hf and Si", "at": "O105", "modes": 1, "harmonic_per_cm": {"r²SCAN+rVV10": 3704, "rev-vdW-DF2": 3584, "PBEsol": 3455}, "with_anharmonicity_per_cm": 3513, "harmonic_with_D_per_cm": 2697, "bond_Å": {"r²SCAN+rVV10": 0.968, "rev-vdW-DF2": 0.979, "PBEsol": 0.986}, "force_constant_eV_per_Å2": 46.6}, {"assignment": "O–H stretch of hydrogen-bonded OH on Si", "at": "O97", "modes": 1, "harmonic_per_cm": {"r²SCAN+rVV10": 3475, "rev-vdW-DF2": 3307, "PBEsol": 3299}, "with_anharmonicity_per_cm": 3232, "harmonic_with_D_per_cm": 2538, "bond_Å": {"r²SCAN+rVV10": 0.977, "rev-vdW-DF2": 0.99, "PBEsol": 0.991}, "force_constant_eV_per_Å2": 42.5, "hydrogen_bond": "1.94 Å from H to O"}, {"assignment": "O–H stretch of hydrogen-bonded OH on Si", "at": "O106", "modes": 1, "harmonic_per_cm": {"r²SCAN+rVV10": 3235, "rev-vdW-DF2": 3097, "PBEsol": 2933}, "with_anharmonicity_per_cm": 2949, "harmonic_with_D_per_cm": 2364, "bond_Å": {"r²SCAN+rVV10": 0.989, "rev-vdW-DF2": 1.002, "PBEsol": 1.013}, "force_constant_eV_per_Å2": 37.1, "hydrogen_bond": "1.76 Å from H to O"}, {"assignment": "antisymmetric C–H stretch of CH₃ on C", "at": "C125 C127 C136 C138 C147 C149", "modes": 12, "harmonic_per_cm": {"r²SCAN+rVV10": 3098, "rev-vdW-DF2": 3011, "PBEsol": 3032}, "range_per_cm": [3084, 3117], "with_anharmonicity_per_cm": 2970, "harmonic_with_D_per_cm": 2294, "normal_intensity_km_per_mol": {"r²SCAN+rVV10": 71, "rev-vdW-DF2": 65, "PBEsol": 49}, "in_plane_intensity_km_per_mol": {"PBEsol": 160}, "bond_Å": {"r²SCAN+rVV10": 1.093, "rev-vdW-DF2": 1.102, "PBEsol": 1.103}, "force_constant_eV_per_Å2": 29.8}, {"assignment": "symmetric C–H stretch of CH₃ on C", "at": "C125 C127 C136 C138 C147 C149", "modes": 6, "harmonic_per_cm": {"r²SCAN+rVV10": 3013, "rev-vdW-DF2": 2935, "PBEsol": 2944}, "range_per_cm": [3007, 3020], "with_anharmonicity_per_cm": 2884, "harmonic_with_D_per_cm": 2165, "normal_intensity_km_per_mol": {"r²SCAN+rVV10": 26, "rev-vdW-DF2": 22, "PBEsol": 17}, "in_plane_intensity_km_per_mol": {"PBEsol": 92}, "bond_Å": {"r²SCAN+rVV10": 1.094, "rev-vdW-DF2": 1.102, "PBEsol": 1.104}, "force_constant_eV_per_Å2": 29.7}, {"assignment": "C–H stretch of CH on two C and O", "at": "C126 C137 C148", "modes": 3, "harmonic_per_cm": {"r²SCAN+rVV10": 2973, "rev-vdW-DF2": 2890, "PBEsol": 2895}, "range_per_cm": [2960, 2984], "by_field_per_cm": {"normal": 2975, "in_plane": 2970}, "with_anharmonicity_per_cm": 2837, "harmonic_with_D_per_cm": 2188, "normal_intensity_km_per_mol": {"r²SCAN+rVV10": 40, "rev-vdW-DF2": 36, "PBEsol": 42}, "in_plane_intensity_km_per_mol": {"PBEsol": 150}, "bond_Å": {"r²SCAN+rVV10": 1.1, "rev-vdW-DF2": 1.109, "PBEsol": 1.111}, "force_constant_eV_per_Å2": 27.8}, {"assignment": "antisymmetric deformation of CH₃ on C", "at": "C125 C127 C136 C138 C147 C149", "modes": 12, "harmonic_per_cm": {"r²SCAN+rVV10": 1483, "rev-vdW-DF2": 1440, "PBEsol": 1419}, "range_per_cm": [1462, 1496], "harmonic_with_D_per_cm": 1065, "normal_intensity_km_per_mol": {"r²SCAN+rVV10": 17, "rev-vdW-DF2": 16, "PBEsol": 16}, "in_plane_intensity_km_per_mol": {"PBEsol": 32}}, {"assignment": "umbrella of CH₃ on C", "at": "C125 C127 C136 C138 C147 C149", "modes": 6, "harmonic_per_cm": {"r²SCAN+rVV10": 1387, "rev-vdW-DF2": 1351, "PBEsol": 1330}, "range_per_cm": [1378, 1398], "normal_intensity_km_per_mol": {"r²SCAN+rVV10": 22, "rev-vdW-DF2": 19, "PBEsol": 22}, "in_plane_intensity_km_per_mol": {"PBEsol": 140}}, {"assignment": "bend of CH on two C and O", "at": "C126 C137 C148", "share_percent": 64, "mixed_with": "umbrella of CH₃ on C (12%)", "modes": 6, "harmonic_per_cm": {"r²SCAN+rVV10": 1360, "rev-vdW-DF2": 1319, "PBEsol": 1301}, "range_per_cm": [1346, 1368], "by_field_per_cm": {"normal": 1355, "in_plane": 1360}, "harmonic_with_D_per_cm": 1012, "normal_intensity_km_per_mol": {"r²SCAN+rVV10": 5.7, "rev-vdW-DF2": 6.4, "PBEsol": 6.3}, "in_plane_intensity_km_per_mol": {"PBEsol": 20}}, {"assignment": "rock of CH₃ on C", "at": "C125 C127 C136 C138 C147 C149", "share_percent": 64, "modes": 3, "harmonic_per_cm": {"r²SCAN+rVV10": 1184, "rev-vdW-DF2": 1150, "PBEsol": 1141}, "range_per_cm": [1182, 1188], "harmonic_with_D_per_cm": 1010}, {"assignment": "C–O stretch of O on C and Hf", "at": "O128", "share_percent": 33, "mixed_with": "rock of CH₃ on C (18%)", "modes": 1, "harmonic_per_cm": {"r²SCAN+rVV10": 1167, "rev-vdW-DF2": 1135}, "bond_Å": {"r²SCAN+rVV10": 1.42, "rev-vdW-DF2": 1.428, "PBEsol": 1.413}, "force_constant_eV_per_Å2": 16.9}, {"assignment": "C–C stretch of CH₃ on C", "at": "C125 C127 C136 C138 C147 C149", "share_percent": 48, "mixed_with": "rock of CH₃ on C (25%)", "modes": 3, "harmonic_per_cm": {"r²SCAN+rVV10": 1154, "rev-vdW-DF2": 1124, "PBEsol": 1131}, "range_per_cm": [1147, 1156], "bond_Å": {"r²SCAN+rVV10": 1.519, "rev-vdW-DF2": 1.524, "PBEsol": 1.518}, "force_constant_eV_per_Å2": 18.3}, {"assignment": "rock of CH₃ on C", "at": "C136 C147 C149", "share_percent": 57, "mixed_with": "C–O stretch of O on C and Hf (21%)", "modes": 2, "harmonic_per_cm": {"r²SCAN+rVV10": 1132, "rev-vdW-DF2": 1100, "PBEsol": 1107}, "range_per_cm": [1126, 1134]}, {"assignment": "bend of OH on Si", "at": "O106", "modes": 1, "harmonic_per_cm": {"r²SCAN+rVV10": 1086, "rev-vdW-DF2": 1077, "PBEsol": 1093}, "harmonic_with_D_per_cm": 805}, {"assignment": "Si–O stretch of O on Hf and Si", "at": "O98", "share_percent": 48, "mixed_with": "Hf–O stretch of O on Hf and Si (15%)", "modes": 1, "harmonic_per_cm": {"r²SCAN+rVV10": 1064, "rev-vdW-DF2": 1030, "PBEsol": 1033}, "harmonic_with_D_per_cm": 1052, "bond_Å": {"r²SCAN+rVV10": 1.599, "rev-vdW-DF2": 1.612, "PBEsol": 1.613}, "force_constant_eV_per_Å2": 27.9}, {"assignment": "C–O stretch of O on C and Hf", "at": "O128 O139", "share_percent": 40, "mixed_with": "rock of CH₃ on C (23%)", "modes": 2, "harmonic_per_cm": {"r²SCAN+rVV10": 1003, "rev-vdW-DF2": 974, "PBEsol": 988}, "range_per_cm": [992, 1022], "by_field_per_cm": {"normal": 1017, "in_plane": 996}, "bond_Å": {"r²SCAN+rVV10": 1.425, "rev-vdW-DF2": 1.433, "PBEsol": 1.421}, "force_constant_eV_per_Å2": 16.6}, {"assignment": "Si–O stretch of OH on Si", "at": "O97 O99 O106 O107", "share_percent": 49, "mixed_with": "motion of the slab's own bonds (16%); bend of OH on Hf and Si (9%)", "modes": 6, "harmonic_per_cm": {"r²SCAN+rVV10": 966, "rev-vdW-DF2": 939, "PBEsol": 957}, "range_per_cm": [950, 982], "by_field_per_cm": {"normal": 962, "in_plane": 968}, "harmonic_with_D_per_cm": 931, "bond_Å": {"r²SCAN+rVV10": 1.619, "rev-vdW-DF2": 1.632, "PBEsol": 1.626}, "force_constant_eV_per_Å2": 27.8}, {"assignment": "rock of CH₃ on C", "at": "C125 C127 C136 C138 C147 C149", "share_percent": 72, "mixed_with": "C–C stretch of CH₃ on C (16%)", "modes": 6, "harmonic_per_cm": {"r²SCAN+rVV10": 930, "rev-vdW-DF2": 905, "PBEsol": 894}, "range_per_cm": [920, 937], "harmonic_with_D_per_cm": 713, "normal_intensity_km_per_mol": {"r²SCAN+rVV10": 0.7, "rev-vdW-DF2": 1.9, "PBEsol": 10}}, {"assignment": "bend of OH on Si", "at": "O97 O99 O107", "share_percent": 55, "mixed_with": "Si–O stretch of OH on Si (20%)", "modes": 3, "harmonic_per_cm": {"r²SCAN+rVV10": 882, "rev-vdW-DF2": 869, "PBEsol": 868}, "range_per_cm": [862, 902], "by_field_per_cm": {"normal": 893, "in_plane": 874}}, {"assignment": "Si–O stretch of OH on Hf and Si", "at": "O105", "share_percent": 64, "mixed_with": "C–C stretch of CH₃ on C (24%)", "modes": 1, "harmonic_per_cm": {"r²SCAN+rVV10": 868, "rev-vdW-DF2": 841, "PBEsol": 858}, "bond_Å": {"r²SCAN+rVV10": 1.659, "rev-vdW-DF2": 1.673, "PBEsol": 1.665}, "force_constant_eV_per_Å2": 21.1}, {"assignment": "C–C stretch of CH₃ on C", "at": "C125 C127 C136 C138 C147 C149", "share_percent": 54, "modes": 3, "harmonic_per_cm": {"r²SCAN+rVV10": 843, "rev-vdW-DF2": 818, "PBEsol": 824}, "range_per_cm": [836, 858], "by_field_per_cm": {"normal": 847, "in_plane": 842}, "harmonic_with_D_per_cm": 729, "bond_Å": {"r²SCAN+rVV10": 1.519, "rev-vdW-DF2": 1.524, "PBEsol": 1.518}, "force_constant_eV_per_Å2": 18.3}, {"assignment": "torsion of OH on Si", "at": "O106", "share_percent": 79, "modes": 1, "harmonic_per_cm": {"r²SCAN+rVV10": 810, "rev-vdW-DF2": 800}, "harmonic_with_D_per_cm": 590}, {"assignment": "Hf–O stretch of O on C and Hf", "at": "O139 O150", "share_percent": 37, "mixed_with": "rock of CH₃ on C (28%); skeletal bend at CH on two C and O (22%)", "modes": 2, "harmonic_per_cm": {"r²SCAN+rVV10": 574, "rev-vdW-DF2": 556, "PBEsol": 549}, "range_per_cm": [558, 588], "harmonic_with_D_per_cm": 516, "normal_intensity_km_per_mol": {"r²SCAN+rVV10": 0.8, "rev-vdW-DF2": 1.0, "PBEsol": 11}, "bond_Å": {"r²SCAN+rVV10": 1.997, "rev-vdW-DF2": 2.01, "PBEsol": 2.01}, "force_constant_eV_per_Å2": 14.9}, {"assignment": "rock of CH₃ on C", "at": "C125 C127", "share_percent": 50, "mixed_with": "antisymmetric Hf–O stretch of O on C and Hf (34%)", "modes": 1, "harmonic_per_cm": {"r²SCAN+rVV10": 543, "rev-vdW-DF2": 526, "PBEsol": 533}, "harmonic_with_D_per_cm": 477}, {"assignment": "skeletal bend at CH on two C and O", "at": "C126 C137 C148", "share_percent": 33, "mixed_with": "skeletal bend at Hf on five O (22%); rock of CH₃ on C (22%)", "modes": 4, "harmonic_per_cm": {"r²SCAN+rVV10": 465, "rev-vdW-DF2": 451, "PBEsol": 441}, "range_per_cm": [438, 481], "by_field_per_cm": {"normal": 470, "in_plane": 464}, "harmonic_with_D_per_cm": 414}, {"assignment": "rock of CH₃ on C", "at": "C138 C149", "share_percent": 40, "mixed_with": "skeletal bend at CH on two C and O (16%)", "coupling_percent": 22, "modes": 2, "harmonic_per_cm": {"r²SCAN+rVV10": 415, "rev-vdW-DF2": 402, "PBEsol": 396}, "range_per_cm": [412, 418], "harmonic_with_D_per_cm": 352}, {"assignment": "skeletal bend at CH on two C and O", "at": "C126", "share_percent": 37, "mixed_with": "skeletal bend at Hf on five O (29%)", "modes": 1, "harmonic_per_cm": {"r²SCAN+rVV10": 348, "rev-vdW-DF2": 338, "PBEsol": 312}, "harmonic_with_D_per_cm": 301}], "strongest_left_out_for_their_coupling": ["bend of OH on Hf and Si", "torsion of OH on Si", "skeletal bend at Hf on five O", "Hf–O stretch of OH on Hf and Si"]}, "difference_spectrum": {"about": "r²SCAN+rVV10's harmonic spectrum of the moving groups alone, after the step less before, for a field along the normal, with Gaussian lines 20 cm⁻¹ wide at half height. These are its largest peaks above 1040 cm⁻¹ that come from the bands given, each as the km/mol of one line of the same height. A band that only shifts makes a loss beside a gain, though one of the two can be too low or too weak to be listed. Gases aren't included. Nor are any groups that were held, whose intensities can change by as much or more, as an adsorbate screens or turns them.", "peaks": [{"per_cm": 3773, "mostly": "O–H stretch of weakly hydrogen-bonded OH on Si"}, {"per_cm": 3695, "mostly": "O–H stretch of weakly hydrogen-bonded OH on Si"}, {"per_cm": 3475, "mostly": "O–H stretch of hydrogen-bonded OH on Si"}, {"per_cm": 3235, "mostly": "O–H stretch of hydrogen-bonded OH on Si"}, {"per_cm": 3098, "gain": 52, "mostly": "antisymmetric C–H stretch of CH₃ on C"}, {"per_cm": 3014, "gain": 22, "mostly": "symmetric C–H stretch of CH₃ on C"}, {"per_cm": 2978, "gain": 30, "mostly": "C–H stretch of CH on two C and O"}, {"per_cm": 1488, "mostly": "antisymmetric deformation of CH₃ on C"}, {"per_cm": 1382, "mostly": "umbrella of CH₃ on C"}, {"per_cm": 1180, "mostly": "rock of CH₃ on C"}, {"per_cm": 1164, "mostly": "C–O stretch of O on C and Hf"}, {"per_cm": 1064, "mostly": "Si–O stretch of O on Hf and Si"}], "held_groups": "By PBEsol's forces in fields of ±0.1 V/Å, and with each bond as a local mode, the held bonds' stretches' summed normal intensity goes from 12 to 22 km/mol for 2 O–H."}, "notes": ["In PBEsol's structure after the step, bonds point up to 42° away from their directions in r²SCAN+rVV10's (most of all O107–H111), so the two methods' values are for different conformers."], "run_times": ["r²SCAN+rVV10 relaxation in VASP, after a rough warm-up in PBEsol, 2 runs (112 to 145 atoms): 509 to 1,714 s each on 32 vCPUs (AMD EPYC, Intel Xeon).", "r²SCAN+rVV10 force constants and dipole derivatives by finite differences in VASP, after a rough warm-up in PBEsol, 24 runs (112 to 145 atoms): 1,091 to 8,598 s each on 32 vCPUs (AMD EPYC, Intel Xeon).", "rev-vdW-DF2 relaxation in VASP, after a rough warm-up in PBEsol, 2 runs (112 to 145 atoms): 1,349 to 2,134 s each on 16 vCPUs (AMD EPYC).", "rev-vdW-DF2 force constants and dipole derivatives by finite differences in VASP, after a rough warm-up in PBEsol, 16 runs (112 to 145 atoms): 891 to 11,081 s each on 16 vCPUs (AMD EPYC, Intel Xeon).", "PBEsol relaxation in VASP, after a rough warm-up in PBEsol, 2 runs (112 to 145 atoms): 649 to 4,360 s each on 16 vCPUs (AMD EPYC).", "PBEsol force constants and dipole derivatives by finite differences in VASP, after a rough warm-up in PBEsol, 16 runs (112 to 145 atoms): 567 to 6,492 s each on 16 vCPUs (AMD EPYC, Intel Xeon).", "PBEsol Born charges by perturbation theory in VASP, after a rough warm-up in PBEsol, 2 runs (112 to 145 atoms): 2,656 to 29,994 s each on 16 vCPUs (AMD EPYC, Intel Xeon).", "PBEsol forces in two fields along the normal in VASP, after a rough warm-up in PBEsol, 2 runs (112 to 145 atoms): 276 to 710 s each on 16 vCPUs (AMD EPYC)."]}